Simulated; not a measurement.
{"formula": "BaAg2AuZn", "space_group": "Imm2", "property": "Bader charges", "method": {"name": "r²SCAN, with Bader's analysis of the density", "program": "our DFT code", "known_error": "In our tests on over 100 crystals, our DFT code's and VASP's mean charges of an element differed by 0.01 e in the median, and by about 0.3 e at most, in perchlorates, where our DFT code's match a calculation with all the electrons."}, "notes": ["Sites are numbered by element in the order of the structure's list, and are given only where an element's atoms differ by 0.05 e or more.", "A Bader charge is not an oxidation state: in a salt it's usually smaller, and in an alloy it also counts how the atoms share the space.", "Our own script averages the atoms' charges, and gives any maximum of the density on a bond between two like atoms of a non-metal or metalloid to those atoms.", "Electrons between the atoms, as in an electride, count as an atom's unless the density has a maximum there.", "The values leave out spin–orbit coupling."], "values": {"mean_charges_e": {"Ba": 1.33, "Ag": -0.3, "Au": -0.88, "Zn": 0.15}, "charges_of_unlike_sites_e": {"Ag1": -0.41, "Ag2": -0.2}, "mean_basin_volumes_Å3": {"Ba": 27.1, "Ag": 23.2, "Au": 28.0, "Zn": 18.6}}, "structure": {"cell": {"a": 4.575, "b": 4.633, "c": 11.333}, "sites": [["Ba", "2a", 0, 0, 0], ["Ag", "2a", 0, 0, 0.3739], ["Ag", "2b", 0, 0.5, 0.7469], ["Au", "2a", 0, 0, 0.6168], ["Zn", "2b", 0, 0.5, 0.2436]], "relaxed_in": "r²SCAN", "starting_structure": "a calculated one from the Alexandria database"}, "ground_state": {"method": "r²SCAN", "program": "our DFT code", "energy_above_hull_meV_per_atom": 71, "magnetic_order": "none"}, "run_times": {"this_property": ["Our DFT code, r²SCAN single point with Bader charges (5 atoms, 864 k-points): 43 s on 4 vCPUs (AMD EPYC)."]}}